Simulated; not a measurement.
{"formula": "MnNpF6", "space_group": "Fm-3m", "property": "effective masses", "method": {"name": "r²SCAN+U without spin–orbit coupling or phonons, as the bare bands' conductivity masses, averaged over each edge's carriers at 300 K", "program": "The DFT code and BoltzTraP2 26.3.1"}, "notes": ["The distance to the next band is the least at one k-point, among the states within 0.1 eV of the edge.", "The masses are averaged over magnetic domains.", "The moments are held in their order, which a real crystal may have lost at 300 K. Another order, even of nearly the same energy, can halve or double a heavy mass.", "Values are capped at 50 mₑ. A heavier mass is only rough, and the interpolation's noise can make it far too light.", "These masses can depend strongly on the U, and with the same U two codes differed by a quarter in one of our tests. Real carriers in such a crystal may hop as small polarons, which are left out.", "In reality an actinide's 5f bands are much changed by spin–orbit coupling and by correlation, which are left out, so the figures for any edge that is made of them are only a rough guide.", "The remaining notes are on the crystal's structure and ground state.", "A partly filled 5f shell has several states in r²SCAN, and a calculation can end in one that is up to 0.1 eV per atom above the lowest, with another gap and another ranking of the magnetic orders.", "The ground state's moments on neptunium are the spins alone, without the orbital moments that spin–orbit coupling brings. The real moments on neptunium, and their order, may be quite different, or they may vanish.", "r²SCAN puts the filled 5f levels of neptunium too high and the empty ones too low, so the real gap may be much wider than r²SCAN's, as it was by 1.5 to 2 eV in our tests of three dioxides.", "With spin–orbit coupling a gap in r²SCAN+U is usually too narrow, so it needn't be nearer the real one than the gap without.", "r²SCAN+U can choose the wrong magnetic order, or give one to a crystal that really has none."], "caution": "Some of these results are doubtful; see the notes after them.", "structure": {"cell": {"a": 8.552}, "sites": [["Mn", "4a", 0, 0, 0], ["Np", "4b", 0.5, 0.5, 0.5], ["F", "24e", 0.2459, 0, 0]], "relaxed_in": "r²SCAN+U (U = 1.7 eV on Mn)", "starting_structure": "a calculated one from the Alexandria database"}, "values": {"electron_mass_mₑ": "over 50", "electron_density_of_states_mass_mₑ": 34, "effective_density_of_conduction_states_at_300_K_per_cm3": 5.1e+21, "distance_to_the_next_conduction_band_of_its_spin_eV": 0.14, "hole_mass_mₑ": "over 50", "hole_density_of_states_mass_mₑ": 34, "effective_density_of_valence_states_at_300_K_per_cm3": 5.1e+21, "distance_to_the_next_valence_band_of_its_spin_eV": 0.0}, "ground_state": {"method": "r²SCAN+U", "program": "dft", "energy_above_hull_meV_per_atom": 31, "magnetic_order": "antiferromagnetic", "kind_of_order_is_decided_in_this_method": false}, "notes_on_the_results": {"notes": ["Electrons: 1700 mₑ in all directions. Their density-of-states mass, with all bands and valleys, is 34.5 mₑ. At the edge's own wavevector, the next band of its spin lies 0.17 eV higher. Among the states within 0.1 eV of the edge, that vertical distance falls to about 0.14 eV.", "Holes: 86 mₑ in all directions. Their density-of-states mass, with all bands and valleys, is 34.4 mₑ. At the edge's own wavevector, the next band of its spin lies 0.04 eV lower. Among the states within 0.1 eV of the edge, that vertical distance falls to zero.", "The gap of these bands, 2.07 eV, is well under HSE06's, 3.64, so their edges may be other states than the real ones, or have other shapes.", "The magnetic cell is twice as large as the crystal's primitive cell. That folds the bands, so the next band can be the same one, brought from another wavevector.", "The remaining notes are on the crystal's structure and ground state.", "Another structure of this formula, one from Alexandria in space group Fm-3m, which starts out like the crystal and relaxes to a lower minimum, lies 5 meV per atom below the crystal."], "on_the_method": {"known_error": "We have no test on magnets or on bands as narrow as its electrons' and holes', whose masses depend strongly on the functional and the U, and whose real carriers often hop as small polarons."}}, "run_times": {"this_property": ["r²SCAN+U single point with band energies, 4 runs (16 atoms, 256 k-points, spin-polarised): from 80 s (bands at 40 k-points) to 2.8 min (bands at 320 k-points) on 16 vCPUs (Intel Xeon), summing to 8.1 min.", "BoltzTraP2, band interpolation and Boltzmann transport (16 atoms, 20 bands, 30 irreducible k-points): 9 s on 4 vCPUs (AMD EPYC).", "Together these used 2.2 vCPU-hours."]}}